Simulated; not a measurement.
{"formula": "TiCo2Ni6", "space_group": "C2/m", "property": "plasma frequency and Fermi velocity", "method": {"name": "r²SCAN", "program": "The DFT code and BoltzTraP2 26.3.1", "known_error": "In our tests on 28 metals, its plasma frequencies missed the measured ones by 13% in the median and were mostly too high, most of all in the magnets Fe and FeSn, at 1.7 and 2.6 times the measured."}, "notes": ["BoltzTraP2 interpolated the bands from 1528 irreducible k-points. The sums over the Fermi surface are at 300 K, without spin–orbit coupling. The plasma frequency is Drude's, unscreened. All electrons are taken to have one mean free path λ, which isn't calculated. Correlations that make electrons heavier are left out.", "These are the figures of the magnetic order that is given, and can change much with that order.", "The remaining notes are on the crystal's structure and ground state.", "r²SCAN puts the magnetic metals Cr, Fe and Co too low in energy beside many of their compounds, so one that has been made can seem unstable, most of all where that element is among its competing phases.", "r²SCAN can give a metal moments that are too large, or that the real one lacks, and can choose the wrong order."], "values": {"plasma_frequency_eV": 3.5, "rms_fermi_velocity_1e5_m_per_s": 2.27, "resistivity_times_mean_free_path_1e-16_ohm_m2": 11.5, "lowest_plasma_frequency_eV": 3.08, "highest_plasma_frequency_eV": 3.7, "resistivity_times_mean_free_path_along_best_axis_1e-16_ohm_m2": 9.54, "resistivity_times_mean_free_path_along_worst_axis_1e-16_ohm_m2": 14.4, "spin_polarisation_of_current_percent": 48}, "structure": {"cell": {"a": 7.988, "b": 3.497, "c": 7.55, "beta": 109.14}, "sites": [["Ti", "2a", 0, 0, 0], ["Co", "4i", 0.3226, 0, 0.7654], ["Ni", "4i", 0.0018, 0, 0.3352], ["Ni", "4i", 0.3354, 0, 0.1154], ["Ni", "4i", 0.3355, 0, 0.4471]], "relaxed_in": "r²SCAN", "starting_structure": "a calculated one from the Alexandria database"}, "ground_state": {"method": "r²SCAN", "program": "dft", "energy_above_hull_meV_per_atom": 110, "magnetic_order": "ferromagnetic"}, "notes_on_the_results": {"notes": ["The plasma frequency is 3.70 eV along b, 3.67 at 3° from the normal to the bc plane and 3.08 at 3° from c, with a root mean square of 3.50.", "The resistivity times λ is 9.54 × 10⁻¹⁶ Ω m² along b, 11.6 at 6° from a and 14.4 at 6° from the normal to the ab plane, with a harmonic mean of 11.5.", "The mean plasma frequency is 3.01 eV for the majority spin and 1.78 eV for the minority spin, which add in squares. In these sums the two spins have 0.28 and 0.72 states per eV and atom, with root-mean-square velocities of 3.71 and 1.37 × 10⁵ m/s. With one relaxation time, the current's spin polarisation is 48%, in favour of the majority spin."]}, "run_times": {"this_property": ["r²SCAN single point with band energies, 9 runs (9 atoms, 1,152 k-points, spin-polarised): from 41 s (bands at 198 k-points) to 87 s (bands at 320 k-points) on 16 vCPUs (Intel Xeon), summing to 9.0 min.", "BoltzTraP2, band interpolation and Boltzmann transport, 3 runs (9 atoms): from 9 s (16 bands, 198 irreducible k-points) to 25 s (17 bands, 1,528 irreducible k-points) on 4 vCPUs (AMD EPYC), summing to 45 s.", "Together these used 2.5 vCPU-hours."]}}